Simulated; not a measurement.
{"formula": "CsAg2ReBr8", "space_group": "P-1", "property": "band gap", "method": {"name": "HSE06, without phonons or spin–orbit coupling", "program": "dft", "known_error": "In our tests HSE06 left no gap in two magnets that are measured to have one of about 1 eV or more."}, "notes": ["The calculation keeps the crystal's symmetry, so it could miss a gap that needs orbitals or charges to order, or atoms to pair.", "Spin–orbit coupling, which is left out, can open a gap in a partly filled 4d or 5d shell.", "The remaining notes are on the crystal's structure and ground state.", "Without a U, r²SCAN+rVV10 can turn an insulating oxide or halide with moments into a metal.", "The magnetic orders were compared without spin–orbit coupling, which is strong on Re, and can change which is lowest.", "r²SCAN+rVV10 can give a metal moments that are too large, or that the real one lacks, and can choose the wrong order."], "caution": "The crystal's structure or ground state is in some doubt; see the notes after the results.", "values": {"band_gap_eV": 0.0}, "structure": {"cell": {"a": 6.774, "b": 6.704, "c": 8.189, "alpha": 78.69, "beta": 85.37, "gamma": 88.44}, "sites": [["Cs", "1a", 0, 0, 0], ["Ag", "2i", 0.4763, 0.5055, 0.767], ["Re", "1g", 0, 0.5, 0.5], ["Br", "2i", 0.0252, 0.551, 0.7919], ["Br", "2i", 0.1877, 0.8198, 0.3966], ["Br", "2i", 0.3196, 0.2961, 0.5223], ["Br", "2i", 0.4885, 0.2217, 0.0404]], "relaxed_in": "r²SCAN+rVV10", "starting_structure": "a calculated one from the Alexandria database"}, "ground_state": {"method": "r²SCAN+rVV10", "program": "dft", "energy_above_hull_meV_per_atom": 52, "band_gap_eV": 0.0, "band_gap_with_spin_orbit_eV": 0.0, "magnetic_order": "ferromagnetic", "kind_of_order_is_decided_in_this_method": false}, "notes_on_the_results": {"notes": ["It isn't counted as a half-metal in HSE06: the minority spin has a gap of 2.15 eV, but the Fermi level lies at or beyond its lower edge.", "The remaining notes are on the crystal's structure and ground state.", "The crystal's relaxation moved far from the starting structure.", "The magnetic order is undecided, since the lowest states are too close to rank with confidence.", "The ground state's Fermi level lies about 0.3 eV below a gap of about 0.9 eV, with 1 hole between them for every 12 atoms."]}, "run_times": {"this_property": ["HSE06 single point with band energies, 2 runs (12 atoms, 48 k-points, bands at 9 k-points, spin-polarised): 43 to 50 s each on 32 vCPUs.", "PBEsol+U single point, 6 runs (12 atoms, 8 k-points, spin-polarised): 11 to 21 s each on 4 vCPUs (Intel Xeon), summing to 86 s.", "PBEsol+U search for the lowest filling of the orbitals (12 atoms, 8 k-points, spin-polarised, light settings): 17 s on 4 vCPUs (Intel Xeon).", "Together these used 56 vCPU-minutes."]}}